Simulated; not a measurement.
{"formula": "ScAl3N4", "space_group": "Cm", "property": "Seebeck coefficient against doping and temperature", "of": {"carriers": "holes"}, "method": {"name": "Boltzmann equation at a constant relaxation time, on HSE06's bands with spin–orbit coupling, as our own script fitted them to its levels and r²SCAN's", "program": "The DFT code and BoltzTraP2 26.3.1"}, "notes": ["BoltzTraP2 interpolated the bands from 414 k-points that symmetry leaves distinct, and misses further points near the edges by about 1 meV.", "Each mass is that of one parabolic band with as many holes and the same conductivity or Seebeck coefficient.", "The values without an axis are for grains of all orientations side by side. In so low a symmetry the axes are the conductivity's principal ones, which are found anew at each doping and temperature.", "While one sign of carrier conducts, the coefficient depends on how the relaxation time changes with energy, and not on its length. The second set of values has scattering in proportion to the density of states, which in doped crystals missed measurements by more, nearly always falling short, and sometimes had the wrong sign.", "Doping only moves the Fermi level in the static crystal's bands, which is crude at 10²¹ per cm³. Phonon drag and polarons are left out, and whether the crystal can be so doped or so heated isn't calculated.", "The remaining notes are on the crystal's structure and ground state.", "The gap in r²SCAN is typically 20 to 30% too narrow, by our tests."], "caution": "Some of these results are doubtful; see the notes after them.", "values": {"net_doping_per_cm3": [1e+18, 1e+19, 1e+20, 1e+21], "seebeck_coefficient_microvolt_per_K": {"300 K": [774, 576, 378, 186], "600 K": [838, 640, 441, 244], "900 K": [870, 672, 474, 275]}, "seebeck_coefficient_with_scattering_by_density_of_states_microvolt_per_K": {"300 K": [728, 530, 334, 149], "600 K": [806, 608, 410, 214], "900 K": [846, 648, 449, 252]}, "seebeck_coefficient_by_axis_microvolt_per_K": {"best conducting": {"300 K": [763, 564, 367, 176], "600 K": [826, 627, 429, 231], "900 K": [854, 656, 457, 258]}, "second": {"300 K": [821, 623, 425, 227], "600 K": [865, 667, 468, 268], "900 K": [887, 689, 490, 290]}, "third": {"300 K": [764, 565, 367, 171], "600 K": [838, 640, 442, 247], "900 K": [892, 694, 495, 300]}}, "conductivity_over_relaxation_time_1e18_per_ohm_m_s": {"300 K": [0.0083, 0.082, 0.82, 7.9], "600 K": [0.0065, 0.065, 0.65, 6.2], "900 K": [0.0051, 0.051, 0.51, 4.9]}, "conductivity_over_relaxation_time_by_axis_1e18_per_ohm_m_s": {"best conducting": {"300 K": [0.015, 0.15, 1.5, 14], "600 K": [0.011, 0.11, 1.1, 10], "900 K": [0.0082, 0.082, 0.81, 7.8]}, "second": {"300 K": [0.0047, 0.047, 0.47, 5.2], "600 K": [0.005, 0.05, 0.5, 5.0], "900 K": [0.0044, 0.044, 0.44, 4.3]}, "third": {"300 K": [0.0046, 0.046, 0.46, 4.3], "600 K": [0.0034, 0.034, 0.34, 3.2], "900 K": [0.0028, 0.028, 0.28, 2.7]}}, "fermi_level_below_the_valence_band_top_eV": {"300 K": [-0.17, -0.11, -0.05, 0.02], "600 K": [-0.4, -0.28, -0.16, -0.03], "900 K": [-0.65, -0.47, -0.29, -0.1]}, "conductivity_mass_in_electron_masses": {"300 K": [3.4, 3.4, 3.4, 3.6], "600 K": [4.3, 4.3, 4.4, 4.5], "900 K": [5.5, 5.5, 5.5, 5.7]}, "seebeck_mass_in_electron_masses": {"300 K": [8.8, 8.8, 8.8, 8.5], "600 K": [7.2, 7.2, 7.2, 7.0], "900 K": [6.2, 6.2, 6.2, 6.0]}, "highest_power_factor_over_relaxation_time_1e10_W_per_m_K2_s": {"300 K": 27, "600 K": 37, "900 K": 37}, "doping_at_that_power_factor_per_cm3": {"300 K": 1e+21, "600 K": 1e+21, "900 K": 1e+21}, "seebeck_coefficient_at_that_power_factor_microvolt_per_K": {"300 K": 186, "600 K": 244, "900 K": 275}, "gap_of_these_bands_eV": 5.03}, "structure": {"cell": {"a": 11.564, "b": 3.205, "c": 5.596, "beta": 118.94}, "sites": [["Sc", "2a", 0, 0, 0], ["Al", "2a", 0.2402, 0, 0.8994], ["Al", "2a", 0.4946, 0, 0.4882], ["Al", "2a", 0.7479, 0, 0.4151], ["N", "2a", 0.052, 0, 0.6956], ["N", "2a", 0.3007, 0, 0.2941], ["N", "2a", 0.5628, 0, 0.2479], ["N", "2a", 0.7946, 0, 0.7943]], "relaxed_in": "r²SCAN", "starting_structure": "an ordered model of a disordered alloy, made by putting other elements into a structure from the Materials Project or the Crystallography Open Database and relaxing it with the learned potential PET-OMat"}, "ground_state": {"method": "r²SCAN", "program": "dft", "energy_above_hull_meV_per_atom": 157, "magnetic_order": "none"}, "notes_on_the_results": {"notes": ["The bands are r²SCAN's, corrected by a fit to HSE06's own levels at 73 k-points. Near the edges the fit misses a point that is left out of it by about 5 meV, on average.", "The bands have a gap of 5.03 eV, against a gap of 4.26 eV in r²SCAN with spin–orbit coupling.", "Within 0.3 eV of their top, the valence bands have maxima at the zone-boundary point k = (0, 0, 0.5) (one valley), at a point near k = (0, 0.47, 0.5) (2 valleys, with one spin), at the zone-boundary point k = (0.5, 0.5, −0.5) (one valley, with one spin, 0.01 eV lower), at the zone-boundary point k = (0, 0, 0.5) (one valley, 0.11 eV lower) and further off at other points. Here k is in the reciprocal axes of the conventional cell. Valleys with a barrier of under 15 meV between them count as one. Where the coupling parts the spins, a valley that is named for a point may lie beside it.", "The highest power factor is sought among the dopings of 10¹⁷ to 10²¹ per cm³ that give the coefficient the carriers' own sign, and leave the Fermi level within 0.5 eV of the gap. At 300, 600 and 900 K it is still rising at one of those limits."], "on_the_method": {"known_error": "In our only tests with gaps over 1 eV in r²SCAN, on three oxides and TiCoSb, whose gaps reach 2.2 eV, it fell short of all 14 measured coefficients, typically by a third."}}, "run_times": {"this_property": ["r²SCAN+SOC single point with band energies, 5 runs (8 atoms, 96 k-points): from 7 s (bands at 25 k-points) to 20 s (bands at 226 k-points) on 16 vCPUs (AMD EPYC), summing to 58 s.", "r²SCAN+SOC single point with band energies (8 atoms, 96 k-points, bands at 14 k-points): 15 s on 4 vCPUs (AMD EPYC).", "Gaussian-process model of a hybrid's correction to the bands, 3 runs: 3 to 5 s each on 4 vCPUs (AMD EPYC), summing to 12 s.", "HSE06+SOC single point with band energies, 2 runs (8 atoms, 72 k-points, light settings): 47 s (bands at 20 k-points) and 50 s (bands at 28 k-points) on 16 vCPUs (AMD EPYC).", "BoltzTraP2, band interpolation and Boltzmann transport (8 atoms, 20 bands, 414 irreducible k-points): 21 s on 4 vCPUs (AMD EPYC).", "BoltzTraP2, band interpolation and search for valleys (8 atoms, 20 bands, 414 irreducible k-points): 7 s on 4 vCPUs (AMD EPYC).", "Together these used 45 vCPU-minutes."]}}